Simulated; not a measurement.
{"formula": "La2MoCrC3", "space_group": "Cm", "property": "relaxed structure and formation energy", "method": {"name": "r²SCAN", "program": "dft", "known_error": "On magnetic metals in our tests, it missed measured formation enthalpies by 0.08 eV per atom and volumes by 2% on average. Its competing phases and elements may have used any of our builds. Put on one zero, their energies agreed within 0.13 meV per atom in nine of ten, but about one magnetic run in fifty ended in another state."}, "notes": ["A learned potential took the relaxation's first steps, and DFT finished it. No distortion of lower symmetry was looked for, except any that an order of spins or orbitals brings, so the crystal may be unstable against one.", "The hull is built from a list of measured and predicted phases of these elements, in the same method. Most of those were relaxed by a learned potential and then loosely by DFT, which in a few left the potential's cell as it was.", "In our tests the cohesive energies of 22 transition metals missed by 0.4 eV per atom on average, and a compound carries its elements' errors in proportion.", "The states at the Fermi level are averaged over about 0.1 eV.", "A label such as La1 counts that element's sites, in the structure's order.", "Our list of phases has no other structure of this formula, so none was compared.", "r²SCAN puts the magnetic metals Cr, Fe and Co too low in energy beside many of their compounds, so one that has been made can seem unstable, most of all where that element is among its competing phases. In our tests, the formation energies of CoSb, Co₂P, Zr₂Co, HfCo₂, FeGe, FeSi and Cr₃Si lay about 0.1 to 0.2 eV per atom above measured ones, but those of Pt's alloys with Cr or Fe (CrPt₃, FePt, FePt₃ and Fe₃Pt) lay about as far below.", "r²SCAN can give a metal moments that are too large, or that the real one lacks, and can choose the wrong order."], "values": {"formation_energy_eV_per_atom": -0.201, "energy_above_hull_meV_per_atom": 60, "cohesive_energy_eV_per_atom": 5.89, "band_gap_eV": 0.0, "states_at_fermi_level_per_eV_per_atom": 0.52, "unenhanced_sommerfeld_coefficient_mJ_per_K2_per_mol_of_atoms": 1.24, "density_g_per_cm3": 6.88, "volume_Å3_per_atom": 15.93, "magnetic_order": "antiferromagnetic", "kind_of_order_is_decided_in_this_method": true, "net_moment_μB_per_formula_unit": 0.0, "dimensions_of_bonding": 3, "is_polar": true, "nearest_neighbours_Å": {"Cr–C": 1.92, "Mo–C": 2.07, "La–C": 2.51}, "neighbours": {"La1": "5 C (1 at 2.62, 2 at 2.69 and 2 at 2.80 Å), 3 Cr (1 at 3.24 and 2 at 3.45 Å), 2 Mo at 3.30 Å and 5 La (1 at 3.30, 2 at 3.49 and 2 at 3.69 Å)", "La2": "5 C (1 at 2.51, 2 at 2.67 and 2 at 2.78 Å), 2 Cr at 3.20 Å, 5 La (1 at 3.30, 2 at 3.49 and 2 at 3.69 Å) and 3 Mo (1 at 3.31 and 2 at 3.43 Å)", "Mo": "4 C (1 at 2.07, 1 at 2.08 and 2 at 2.09 Å), 2 Cr at 2.78 Å and 5 La (2 at 3.30, 1 at 3.31 and 2 at 3.43 Å)", "Cr": "4 C (1 at 1.92, 2 at 2.04 and 1 at 2.07 Å), 2 Mo at 2.78 Å and 5 La (2 at 3.20, 1 at 3.24 and 2 at 3.45 Å)", "C1": "2 Cr at 2.04 Å, 1 Mo at 2.07 Å and 3 La (1 at 2.51 and 2 at 2.80 Å)", "C2": "1 Cr at 1.92 Å, 1 Mo at 2.08 Å (Cr–C–Mo 178°) and 4 La (2 at 2.67 and 2 at 2.69 Å)", "C3": "1 Cr at 2.07 Å, 2 Mo at 2.09 Å and 3 La (1 at 2.62 and 2 at 2.78 Å)"}, "shortest_distances_of_other_pairs_Å": {"Mo–Mo": 3.49, "Cr–Cr": 3.49}, "lowest_mixture_of_other_formulas": [{"formula": "La2Mo2C3", "space_group": "P2_1/c", "share_of_atoms": 0.5, "formation_energy_eV_per_atom": -0.287, "structure_is_by_analogy": true}, {"formula": "La12Cr5C15", "space_group": "P-62m", "share_of_atoms": 0.254, "formation_energy_eV_per_atom": -0.265, "structure_is_by_analogy": true}, {"formula": "La3Cr2C6", "space_group": "P6_3/m", "share_of_atoms": 0.175, "formation_energy_eV_per_atom": -0.283, "structure_is_by_analogy": true}, {"formula": "Cr", "share_of_atoms": 0.071}], "energy_above_that_mixture_meV_per_atom": 60}, "structure": {"cell": {"a": 12.197, "b": 3.49, "c": 5.971, "beta": 118.66}, "sites": [["La", "2a", 0, 0, 0], ["La", "2a", 0.2003, 0, 0.6163], ["Mo", "2a", 0.434, 0, 0.4819], ["Cr", "2a", 0.7658, 0, 0.115], ["C", "2a", 0.3456, 0, 0.0878], ["C", "2a", 0.6046, 0, 0.8154], ["C", "2a", 0.8464, 0, 0.5087]], "relaxed_in": "r²SCAN", "before_relaxation": {"source": "a calculated one from the Open Quantum Materials Database", "space_group": "Cm", "cell": {"a": 12.191, "b": 3.465, "c": 5.941, "beta": 118.83}, "sites": [["La", "2a", 0, 0, 0], ["La", "2a", 0.1997, 0, 0.6117], ["Mo", "2a", 0.4336, 0, 0.4814], ["Cr", "2a", 0.7684, 0, 0.1144], ["C", "2a", 0.3474, 0, 0.083], ["C", "2a", 0.6079, 0, 0.819], ["C", "2a", 0.8431, 0, 0.5042]]}}, "notes_on_the_results": {"notes": ["Through its 5 C, La1 shares edges with 5 La, 2 Mo and 1 Cr, and corners with 2 La (La–C–La 178°), 2 Mo and 5 Cr. Through its 5 C, La2 shares edges with 5 La, 1 Mo and 2 Cr, and corners with 2 La (La–C–La 178°), 5 Mo and 2 Cr. Through its 4 C, Mo shares edges with 3 La and 2 Cr, and corners with 7 La, 2 Mo (Mo–C–Mo 113°) and 1 Cr. Through its 4 C, Cr shares edges with 3 La and 2 Mo, and corners with 7 La, 1 Mo and 2 Cr (Cr–C–Cr 117°).", "The formation energy is relative to double hcp La, bcc Mo, antiferromagnetic bcc Cr and graphite."]}, "run_times": {"relaxation_and_ground_state": ["The learned potential PET-OMat, first guess at the structure, which DFT may not use (7 atoms): 10 s on 4 vCPUs (AMD EPYC).", "r²SCAN single point, 3 runs (7 atoms): from 13 s (384 k-points, light settings) to 25 s (384 k-points, spin-polarised, light settings) on 4 vCPUs (AMD EPYC), summing to 57 s.", "r²SCAN single point, 18 runs (spin-polarised): from 10 s (7 atoms, 400 k-points, light settings) to 75 s (28 atoms, 96 k-points, light settings) on 16 vCPUs (AMD EPYC), summing to 8.1 min.", "r²SCAN relaxation, 3 runs (spin-polarised): from 28 s (7 atoms, 384 k-points, 8 steps) to 39 s (14 atoms, 150 k-points, 9 steps) on 16 vCPUs (AMD EPYC), summing to 1.7 min.", "r²SCAN single point with band energies (14 atoms, 392 k-points, bands at 288 k-points, spin-polarised): 70 s on 16 vCPUs (AMD EPYC).", "Together these used 3.0 vCPU-hours."]}}